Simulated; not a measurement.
{"formula": "Al2S2BrCl", "space_group": "Cm", "property": "spin–orbit splittings at the band edges", "method": {"name": "r²SCAN with spin–orbit coupling", "program": "dft", "known_error": "In our tests on 11 semiconductors with no atom heavier than tellurium, r²SCAN's split-off energies were typically 5% under the measured ones (in Carrier and Wei, arXiv:cond-mat/0403409), while its gaps are usually too narrow, and its spin splittings have had only one test against measurement (Sakano et al., arXiv:1205.3005)."}, "notes": ["The bands, and so the gap, were made self-consistent with spin–orbit coupling, with no atom moved.", "Coordinates of k are in the reciprocal axes of the conventional cell.", "The remaining notes are on the crystal's structure and ground state.", "The gap in r²SCAN+rVV10 is typically 20 to 30% too narrow, by our tests."], "structure": {"cell": {"a": 13.856, "b": 3.674, "c": 6.594, "beta": 117.18}, "sites": [["Al", "2a", 0, 0, 0], ["Al", "2a", 0.3475, 0, 0.0877], ["S", "2a", 0.5355, 0, 0.23], ["S", "2a", 0.8131, 0, 0.8576], ["Br", "2a", 0.0597, 0, 0.7348], ["Cl", "2a", 0.2898, 0, 0.3319]], "relaxed_in": "r²SCAN+rVV10", "starting_structure": "a calculated one from the Open Quantum Materials Database"}, "values": {"r²SCAN_gap_without_the_coupling_eV": 3.83, "r²SCAN_gap_with_the_coupling_eV": 3.78, "valence_top_at": "Γ", "conduction_bottom_at": "near k = (0.56, 0, 0.07)", "valence_spin_splitting_meV": 0, "valence_spin_splitting_coefficient_α_eV_Å": 0.09, "conduction_spin_splitting_meV": 1}, "ground_state": {"method": "r²SCAN+rVV10", "program": "dft", "energy_above_hull_meV_per_atom": 20, "magnetic_order": "none"}, "notes_on_the_results": {"notes": ["Without the coupling, neither edge is a threefold level that lies clear of the other bands, so no split-off energy is given.", "Spins at the valence edge: the band's two branches lie within 1 meV of each other. Near Γ they part by 2αk, with a linear coefficient α of 0.09 eV Å along [0 1 0] and next to nothing across it. The spins keep mostly to one axis, along [1 0 −2]. Their component along it makes up 100% of their squared length, with each direction of k weighted by its splitting squared. Rashba's pattern makes up 50% of the spins' squared length, with the same weights.", "Spins at the conduction edge: the band's two branches lie 1.1 meV apart. The edge is a valley away from the k-points at which time reversal makes them meet, so it has no linear coefficient."]}, "run_times": {"this_property": ["r²SCAN single point, 2 runs (6 atoms): 10 s (60 k-points) and 17 s (240 k-points) on 4 vCPUs (Intel Xeon).", "r²SCAN single point with band energies, 3 runs (6 atoms, 60 k-points): from 8 s (bands at 11 k-points) to 17 s (bands at 112 k-points) on 4 vCPUs (Intel Xeon), summing to 34 s.", "r²SCAN+SOC single point with band energies (6 atoms, 60 k-points, with a search for the band edges over many further k-points): 17 s on 16 vCPUs (Intel Xeon).", "Together these used 8.6 vCPU-minutes."]}}